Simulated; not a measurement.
{"formula": "Rb2SnBr6", "space_group": "Fm-3m", "property": "cell", "units": {"volume": "Å³ per atom", "a": "Å"}, "notes": ["A calculated cell leaves out zero-point and thermal expansion, unless its method names them.", "The starting structure is a calculated one from the Materials Project, with 9 atoms in the primitive cell.", "A method without structure_from relaxed the crystal itself. Its time sums all of its runs on this crystal, with any search of magnetic orders. A method with structure_from starts from that ground state, whose runs its time leaves out, and so does one with relaxed_again_from, which then relaxes the crystal by its own method. Runs on elements and free atoms, which many crystals share, are mostly left out too. Machines differ, so like runs' times can differ severalfold. K-points are counted before symmetry."], "calculated": {"the local density approximation": [{"method": "LDA", "program": "our DFT code", "values": {"volume": 30.61, "a": 10.328}, "vCPU_hours": 0.034, "longest_run": "Our DFT code, LDA single point (9 atoms, 3×3×3 k-mesh, spin-polarised): 6 s on 4 vCPUs (AMD EPYC)"}], "GGAs": [{"method": "AM05", "program": "VASP 6.6.1", "values": {"volume": 36.22, "a": 10.925}}, {"method": "BLYP", "program": "our DFT code", "values": {"volume": 40.61, "a": 11.35}, "vCPU_hours": 0.038, "longest_run": "Our DFT code, BLYP relaxation (9 atoms, 3×3×3 k-mesh, 6 steps): 9 s on 4 vCPUs (AMD EPYC)"}, {"method": "PBE", "program": "VASP 6.6.1", "values": {"volume": 36.99, "a": 11.002}}, {"method": "PBE", "program": "our DFT code", "values": {"volume": 37.05, "a": 11.008}, "vCPU_hours": 0.033, "longest_run": "Our DFT code, PBE relaxation (9 atoms, 3×3×3 k-mesh, 5 steps): 7 s on 4 vCPUs (AMD EPYC)"}, {"method": "PBEsol", "program": "our DFT code", "values": {"volume": 33.46, "a": 10.64}, "vCPU_hours": 0.036, "longest_run": "Our DFT code, PBEsol single point with band energies (9 atoms, 3×3×3 k-mesh, bands at 2 k-points): 9 s on 4 vCPUs (AMD EPYC)"}, {"method": "PBEsol", "program": "VASP 6.6.1", "values": {"volume": 33.47, "a": 10.641}}, {"method": "revPBE", "program": "our DFT code", "values": {"volume": 41.85, "a": 11.464}, "vCPU_hours": 0.036, "longest_run": "Our DFT code, revPBE relaxation (9 atoms, 3×3×3 k-mesh, 6 steps): 7 s on 4 vCPUs (AMD EPYC)"}, {"method": "RPBE", "program": "our DFT code", "values": {"volume": 42.45, "a": 11.518}, "vCPU_hours": 0.039, "longest_run": "Our DFT code, RPBE relaxation (9 atoms, 3×3×3 k-mesh, 6 steps): 9 s on 4 vCPUs (AMD EPYC)"}], "GGAs with dispersion forces": [{"method": "BEEF-vdW", "program": "VASP 6.6.1", "values": {"volume": 37.88, "a": 11.089}}, {"method": "optB86b-vdW", "program": "VASP 6.6.1", "values": {"volume": 33.36, "a": 10.629}}, {"method": "optB88-vdW", "program": "VASP 6.6.1", "values": {"volume": 33.64, "a": 10.659}}, {"method": "PBE+D3", "program": "our DFT code", "values": {"volume": 33.87, "a": 10.684}, "vCPU_hours": 0.028, "longest_run": "Our DFT code, PBE+D3 relaxation (9 atoms, 3×3×3 k-mesh, 5 steps): 6 s on 4 vCPUs (AMD EPYC)"}, {"method": "rev-vdW-DF2", "program": "VASP 6.6.1", "values": {"volume": 33.46, "a": 10.64}}, {"method": "revPBE+D3", "program": "our DFT code", "values": {"volume": 34.48, "a": 10.747}, "vCPU_hours": 0.027, "longest_run": "Our DFT code, revPBE+D3 relaxation (9 atoms, 3×3×3 k-mesh, 4 steps): 7 s on 4 vCPUs (AMD EPYC)"}, {"method": "rVV10", "program": "VASP 6.6.1", "values": {"volume": 33.75, "a": 10.67}}, {"method": "vdW-DF-cx", "program": "VASP 6.6.1", "values": {"volume": 33.5, "a": 10.644}}, {"method": "vdW-DF2", "program": "VASP 6.6.1", "values": {"volume": 36.54, "a": 10.957}}, {"method": "vdW-DF3-opt2", "program": "VASP 6.6.1", "values": {"volume": 32.95, "a": 10.585}}], "meta-GGAs": [{"method": "LAK", "program": "VASP 6.6.1", "values": {"volume": 34.11, "a": 10.709}}, {"method": "MS2", "program": "VASP 6.6.1", "values": {"volume": 34.97, "a": 10.797}}, {"method": "r²SCAN", "program": "our DFT code", "values": {"volume": 34.62, "a": 10.762}, "vCPU_hours": 0.05, "longest_run": "Our DFT code, r²SCAN single point (9 atoms, 3×3×3 k-mesh, spin-polarised): 16 s on 4 vCPUs (Intel Xeon)"}, {"method": "r²SCAN", "program": "VASP 6.6.1", "values": {"volume": 34.61, "a": 10.761}}, {"method": "r²SCAN", "program": "ABINIT 10.8.3", "values": {"volume": 34.69, "a": 10.769}}, {"method": "r²SCAN+D3", "program": "our DFT code", "values": {"volume": 33.35, "a": 10.628}, "vCPU_hours": 0.038, "longest_run": "Our DFT code, r²SCAN+D3 relaxation (9 atoms, 3×3×3 k-mesh, 5 steps): 9 s on 4 vCPUs (AMD EPYC)"}, {"method": "r²SCAN+D4", "program": "our DFT code", "values": {"volume": 33.78, "a": 10.674}, "vCPU_hours": 0.032, "longest_run": "Our DFT code, r²SCAN+D4 relaxation (9 atoms, 3×3×3 k-mesh, 5 steps): 9 s on 4 vCPUs (AMD EPYC)"}, {"method": "r²SCAN+rVV10", "program": "our DFT code", "values": {"volume": 32.97, "a": 10.588}, "vCPU_hours": 0.048, "longest_run": "Our DFT code, r²SCAN+rVV10 single point with band energies (9 atoms, 3×3×3 k-mesh, bands at 2 k-points): 14 s on 4 vCPUs (AMD EPYC 7R43)"}], "hybrid functionals": [{"method": "B3LYP", "program": "our DFT code", "values": {"volume": 38.51, "a": 11.151}, "vCPU_hours": 0.19, "longest_run": "Our DFT code, B3LYP relaxation (9 atoms, 16 k-points, 5 steps): 20 s on 16 vCPUs (AMD EPYC)"}, {"method": "HSE06", "program": "our DFT code", "values": {"volume": 36.19, "a": 10.922}, "vCPU_hours": 0.22, "longest_run": "Our DFT code, HSE06 relaxation (9 atoms, 16 k-points, 4 steps): 19 s on 16 vCPUs (Intel Xeon)"}, {"method": "HSE06", "program": "VASP 6.6.1", "values": {"volume": 36.53, "a": 10.956}}, {"method": "HSE06+D3", "program": "our DFT code", "values": {"volume": 32.31, "a": 10.517}, "vCPU_hours": 0.19, "longest_run": "Our DFT code, HSE06+D3 relaxation (9 atoms, 16 k-points, 5 steps): 23 s on 16 vCPUs (Intel Xeon)"}, {"method": "HSEsol", "program": "our DFT code", "values": {"volume": 33.44, "a": 10.638}, "vCPU_hours": 0.42, "longest_run": "Our DFT code, HSEsol relaxation (9 atoms, 16 k-points, 4 steps): 60 s on 16 vCPUs (Intel Xeon)"}, {"method": "PBE0", "program": "our DFT code", "values": {"volume": 35.68, "a": 10.87}, "vCPU_hours": 0.18, "longest_run": "Our DFT code, PBE0 relaxation (9 atoms, 16 k-points, 4 steps): 21 s on 16 vCPUs (Intel Xeon)"}, {"method": "r²SCAN0", "program": "our DFT code", "values": {"volume": 34.3, "a": 10.729}, "vCPU_hours": 0.17, "longest_run": "Our DFT code, r²SCAN0 relaxation (9 atoms, 16 k-points, 4 steps): 18 s on 16 vCPUs (AMD EPYC)"}, {"method": "r²SCANh", "program": "our DFT code", "values": {"volume": 34.49, "a": 10.748}, "vCPU_hours": 0.17, "longest_run": "Our DFT code, r²SCANh relaxation (9 atoms, 16 k-points, 4 steps): 17 s on 16 vCPUs (Intel Xeon)"}]}, "without_a_value": [{"methods": ["SCAN in VASP"], "why": "Our set-up doesn't run it."}, {"methods": ["revTPSS in VASP"], "why": "Our set-up doesn't run it."}, {"methods": ["r²SCAN-L in VASP"], "why": "Our set-up doesn't run it."}, {"methods": ["OFR2 in VASP"], "why": "Our set-up doesn't run it."}]}